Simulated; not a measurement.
{"material": "amorphous Si₇₉Ca₂₁ oxide", "nominal_atomic_percent": {"Ca": 7.53, "O": 64.16, "Si": 28.32}, "how_its_cells_were_made": "The learned potential PET-MAD-S 1.6 cooled 6 melts of about 99 atoms (starting temperature 3800 to 4400 K) at 83 to 96 K/ps, with its pressure corrected to DFT's, to 45% of their starting temperature, and then to 300 K in a few ps. VASP, in r²SCAN+rVV10 without spin, then relaxed each glass's atoms and volume at 0 K. Springs kept the hot anions from pairing. So fast a quench leaves more disorder than a real glass has, and the composition may really crystallise or unmix.", "cell": "Number 2 of 6. One cell's values scatter about the glass's.", "atoms_in_the_cell": {"Ca": 8, "O": 64, "Si": 28}, "structure": {"method": "A learned potential's quench, last relaxed in r²SCAN+rVV10 by our DFT code.", "cubic_cell_side_angstrom": 11.38, "positions_angstrom": {"Ca": [[0.44, 5.77, 11.21], [4.49, 7.45, 6.66], [2.2, 5.17, 3.53], [10.24, 5.51, 4.67], [9.48, 2.61, 9.71], [11.08, 0.39, 8.38], [3.02, 6.78, 9.42], [0.17, 2.76, 6.09]], "O": [[7.87, 9.1, 4.03], [3.75, 8.79, 8.44], [1.25, 9.39, 2.74], [8.67, 7.43, 8.66], [3.17, 2.56, 2.37], [1.77, 4.72, 9.88], [3.29, 4.4, 5.58], [2.3, 10.82, 4.66], [10.37, 3.0, 1.74], [8.61, 11.3, 4.99], [2.85, 2.36, 9.16], [7.0, 8.34, 10.48], [3.92, 9.23, 3.33], [2.26, 1.39, 0.14], [2.73, 6.39, 7.31], [3.02, 11.29, 2.15], [0.94, 7.55, 9.89], [4.56, 4.68, 2.22], [10.46, 9.58, 4.23], [1.44, 10.07, 8.9], [5.87, 7.54, 4.03], [0.23, 2.56, 9.02], [0.47, 3.66, 3.8], [10.17, 0.66, 10.62], [11.22, 9.65, 10.95], [5.59, 3.92, 9.34], [9.24, 7.13, 11.26], [4.94, 3.0, 4.28], [9.73, 4.06, 6.18], [3.54, 11.22, 9.69], [7.22, 5.74, 10.24], [10.45, 8.07, 2.07], [1.65, 3.92, 7.4], [9.87, 4.39, 11.01], [10.6, 9.19, 8.45], [0.89, 1.38, 2.41], [8.98, 9.1, 6.45], [8.35, 6.55, 4.56], [7.5, 3.57, 7.56], [7.4, 1.73, 0.04], [5.78, 2.33, 1.95], [5.21, 6.42, 8.57], [6.5, 1.59, 8.9], [10.26, 1.69, 4.07], [5.04, 2.82, 6.95], [8.05, 1.36, 2.71], [9.85, 5.62, 1.93], [0.84, 0.66, 6.51], [4.48, 7.2, 1.8], [3.43, 6.88, 4.34], [4.78, 1.67, 10.92], [8.15, 10.0, 8.81], [7.96, 2.38, 5.21], [9.47, 1.8, 7.43], [6.31, 10.9, 10.5], [2.37, 5.72, 1.21], [7.79, 7.36, 2.11], [7.95, 3.78, 1.52], [0.96, 5.59, 5.46], [3.01, 1.78, 5.6], [8.64, 10.07, 0.07], [3.21, 10.97, 7.1], [4.62, 5.68, 11.03], [10.47, 10.71, 1.77]], "Si": [[2.61, 10.15, 3.24], [7.33, 2.28, 1.59], [0.4, 9.0, 9.59], [3.32, 1.32, 10.29], [9.07, 8.89, 8.04], [6.11, 2.99, 8.14], [3.97, 5.8, 1.15], [9.0, 9.75, 4.94], [4.08, 2.98, 5.66], [9.48, 4.2, 1.14], [2.11, 5.2, 6.49], [7.47, 7.55, 3.73], [2.35, 1.31, 1.75], [3.05, 10.2, 8.52], [9.26, 7.12, 1.52], [8.68, 1.32, 4.22], [7.51, 9.86, 10.32], [5.67, 5.48, 9.75], [11.22, 2.45, 2.99], [1.59, 3.41, 8.98], [2.31, 0.35, 5.99], [11.01, 9.49, 2.69], [4.39, 7.67, 3.36], [10.14, 10.73, 0.15], [4.64, 3.14, 2.71], [8.67, 2.94, 6.6], [8.03, 7.12, 10.14], [6.21, 1.13, 10.44]]}}, "density": {"method": "The volume that VASP's r²SCAN+rVV10 gave after the learned potential's quench.", "known_error": "It was 4% from the measured density (root mean square) in 45 oxide glasses and dense films.", "g_per_cm3": 2.4}, "thermal_conductivity": {"method": "Calculated by the harmonic theory of Allen and Feldman, in r²SCAN+rVV10 without spin, by our plane-wave PAW DFT code. That relaxed the cell's atoms again at its volume, to 0.003 eV/Å, and found its force constants by perturbation theory, at 500 eV and Γ. They were interpolated to 4×4×4 wavevectors, with the long-ranged forces of the Born charges. A mode's diffusivity sums its couplings to the others by the heat flux, and we gave that sum's delta function a Gaussian's standard deviation of 1.4 meV, which is four spacings of the lower half of the modes. The modes have Bose–Einstein statistics, and the structure is frozen at every temperature. Anharmonicity, the long free paths of sound waves, any electrons' heat and a film's interfaces are left out.", "known_error": "It usually reads low, and it failed its check on films. For about 55 bulk oxide glasses at room temperature, it gave a median 0.8 of the measured value, and 0.65 to 1.1 for eight in ten. About a quarter of those were measured as diffusivities, which we multiplied by our own heat capacities. For 19 oxide and nitride films the median was 0.8 too, but that range was 0.5 to 1.6, and it predicted the changes between one laboratory's films no better than assuming none. In–Zn and In–Ga–Zn oxides read 0.45 to 0.75, and no oxide of Hf or Zr could be checked. Other temperatures are nearly unchecked, and the cold values can be much lower still, as Si₃N₄'s was at 100 K.", "at_300_k_w_per_m_k": 0.906, "along_x_y_and_z_at_300_k_w_per_m_k": [0.852, 0.87, 0.996], "by_temperature_w_per_m_k": {"100 K": 0.474, "150 K": 0.647, "200 K": 0.764, "250 K": 0.846, "300 K": 0.906, "400 K": 0.988, "500 K": 1.04, "600 K": 1.07}}, "dielectric_response": {"method": "Perturbation theory in r²SCAN+rVV10 by our DFT code, on a shifted 2×2×2 mesh, with the ions' part from the harmonic modes at Γ. One soft mode can dominate that part in a cell.", "known_error": "These weren't themselves checked against measurements. In 356 oxide cells both constants were a median 2% above those of a method in VASP, whose static constant erred by about 25% against measured oxides. That one was 1.6 to 1.8 times too high for five of nine films with much La or Zr, and only 0.4 to 0.6 of the four highest measured constants, those of Nb₂O₅, SrTa₂O₆, LaLuO₃ and a bismuth borate.", "electronic_dielectric_constant": 2.32, "static_dielectric_constant": 5.26, "mean_born_charges_e": {"Ca": 2.28, "O": -1.68, "Si": 3.19}}, "run_times": ["r²SCAN+rVV10 relaxation, perturbation theory with a field and Allen–Feldman sums in our DFT code (100 atoms): 478 s on 16 vCPUs (AMD EPYC)."]}